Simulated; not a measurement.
{"formula": "Mg2Zr7", "space_group": "P-31m", "property": "relaxed structure and formation energy", "method": {"name": "r²SCAN", "program": "dft", "known_error": "On alloys and other crystals with few anions or none in our tests, it missed measured formation enthalpies by 0.05 eV per atom and volumes by 1.5% on average. Its competing phases and elements may have used any of our builds. Put on one zero, their energies agreed within 0.13 meV per atom in nine of ten, but about one magnetic run in fifty ended in another state."}, "notes": ["A learned potential took the relaxation's first steps, and DFT finished it. No distortion of lower symmetry was looked for, except any that an order of spins or orbitals brings, so the crystal may be unstable against one.", "The hull is built from a list of measured and predicted phases of these elements, in the same method. Most of those were relaxed by a learned potential and then loosely by DFT, which in a few left the potential's cell as it was.", "In our tests the cohesive energies of 22 transition metals missed by 0.4 eV per atom on average, and a compound carries its elements' errors in proportion.", "The states at the Fermi level are averaged over about 0.1 eV.", "A label such as Zr1 counts that element's sites, in the structure's order.", "The formation energy is relative to hcp Mg and ω-Zr (lower in r²SCAN than its usual form).", "Our list of phases has no other structure of this formula, so none was compared.", "r²SCAN can give a metal moments that are too large, or that the real one lacks, and can choose the wrong order."], "structure": {"cell": {"a": 5.599, "c": 7.765}, "sites": [["Mg", "2c", "1/3", "2/3", 0], ["Zr", "1a", 0, 0, 0], ["Zr", "6k", 0.3334, 0, 0.3383]], "relaxed_in": "r²SCAN", "before_relaxation": {"source": "a calculated one from the Alexandria database", "space_group": "P-31m", "cell": {"a": 5.564, "c": 7.767}, "sites": [["Mg", "2c", "1/3", "2/3", 0], ["Zr", "1a", 0, 0, 0], ["Zr", "6k", 0.333, 0, 0.3364]]}}, "values": {"formation_energy_eV_per_atom": 0.098, "energy_above_hull_meV_per_atom": 109, "cohesive_energy_eV_per_atom": 4.71, "band_gap_eV": 0.0, "states_at_fermi_level_per_eV_per_atom": 0.88, "unenhanced_sommerfeld_coefficient_mJ_per_K2_per_mol_of_atoms": 2.09, "density_g_per_cm3": 5.41, "volume_Å3_per_atom": 23.42, "magnetic_order": "antiferromagnetic", "kind_of_order_is_decided_in_this_method": true, "net_moment_μB_per_formula_unit": 0.0, "dimensions_of_bonding": 3, "is_polar": false, "nearest_neighbours_Å": {"Zr–Zr": 3.13, "Mg–Zr": 3.22}, "neighbours": {"Mg": "9 Zr (6 at 3.22 and 3 at 3.23 Å) and 3 Mg at 3.23 Å [cuboctahedron]", "Zr1": "6 Zr at 3.22 Å and 6 Mg at 3.23 Å [cuboctahedron]", "Zr2": "10 Zr (3 at 3.13, 1 at 3.22 and 6 at 3.23 Å) and 2 Mg at 3.22 Å [cuboctahedron]"}, "lowest_mixture_of_other_formulas": [{"formula": "Zr", "share_of_atoms": 0.556}, {"formula": "MgZr", "space_group": "P4/nmm", "share_of_atoms": 0.444, "formation_energy_eV_per_atom": -0.023, "structure_is_from": "OQMD"}], "energy_above_that_mixture_meV_per_atom": 109}, "run_times": {"relaxation_and_ground_state": ["The learned potential PET-MAD, first guess at the structure, which DFT may not use (9 atoms): 11 s on 4 vCPUs (AMD EPYC).", "r²SCAN single point, 4 runs (9 atoms): from 11 s (245 k-points, light settings) to 32 s (192 k-points, spin-polarised, light settings) on 4 vCPUs (Intel Xeon), summing to 90 s.", "r²SCAN single point, 6 runs (spin-polarised): from 12 s (9 atoms, 648 k-points) to 40 s (18 atoms, 96 k-points, light settings) on 16 vCPUs, summing to 2.5 min.", "r²SCAN relaxation, 2 runs (spin-polarised): 16 s (9 atoms, 245 k-points, 5 steps) and 37 s (18 atoms, 96 k-points, 4 steps) on 16 vCPUs (Intel Xeon).", "r²SCAN single point with band energies (18 atoms, 324 k-points, bands at 72 k-points, spin-polarised): 48 s on 16 vCPUs (Intel Xeon).", "Together these used 73 vCPU-minutes."]}}